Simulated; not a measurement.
{"series": "Capture at the (0/-1) level of H_i in SiGe, ordered as zinc blende (the real alloy is random), alone and with a neighbouring defect", "what_changes": "the neighbour", "about": "These values are gathered from the members' own records, and the series may have further members that aren't given here. A pair of members is compared in the methods that have both. The methods disagree on it if two put it in opposite orders, each by more than any stated margin, and it's otherwise too close to tell if one is within that margin. Signs are counted likewise. A percentage is null where the mean size is within the margin. Agreement between methods doesn't show that they're right.", "quantities": [{"quantity": "the level above the valence band, in eV", "methods_and_checks": ["DFT, in supercells of 120 to 224 sites, with the screened hybrid HSE06, r²SCAN with 1/ε∞ of exact exchange (DD-r²SCAN), the middle-range hybrid HISS and plain r²SCAN. Each has its own band edges and its own curves, along the line between the two charges' minima. A small v is a vacancy. HSE06's levels passed their lab check, missing 55 measured ones, mostly in Si, Ge and GaN, by 0.13 eV on average (10% of the gap), while HISS's and r²SCAN's failed it. HSE06's differences within a host missed by 0.14 eV, nearly their own mean size, its only three in oxides were about 0.4 eV too shallow, and no gate oxide or silicon nitride was checked."], "members": [{"member": "H_i", "note": "0 is never the stable charge.", "HSE06": 0.18, "DD-r²SCAN": 0.19, "HISS": 0.36, "r²SCAN": 0.04}, {"member": "v_Ge–H_i", "note": "Its own record has further notes. The search for starts, in HSE06 or r²SCAN, met a state well under its own lowest v_Ge–H_i(0), at this charge or another, in which the host had rearranged further or another defect had formed. That state wasn't taken as a start. The search for starts, in HSE06 or r²SCAN, met a state well under its own lowest v_Ge–H_i(-1), at this charge or another, in which the host had rearranged further or another defect had formed. That state wasn't taken as a start.", "HSE06": 0.45, "DD-r²SCAN": 0.5, "HISS": 0.81}, {"member": "v_Si–H_i", "note": "Its own record has further notes.", "HSE06": 0.45, "DD-r²SCAN": 0.41, "HISS": 0.6}, {"member": "C_Si–H_i", "note": "Its own record has further notes. The search for starts, in HSE06 or r²SCAN, met a state well under its own lowest C_Si–H_i(-1), at this charge or another, in which the host had rearranged further or another defect had formed. That state wasn't taken as a start.", "HSE06": 0.91, "DD-r²SCAN": 0.88, "HISS": 1.15, "r²SCAN": 0.67}, {"member": "H_i–O_i", "note": "0 is never the stable charge. Its own record has further notes.", "DD-r²SCAN": 0.44, "HISS": 0.73, "r²SCAN": 0.25}, {"member": "Sn_Ge–H_i", "note": "0 is never the stable charge.", "HSE06": 0.36, "DD-r²SCAN": 0.37, "HISS": 0.54, "r²SCAN": 0.21}]}, {"quantity": "the mean of the two charges' relaxation energies, in eV", "methods_and_checks": ["DFT, in supercells of 120 to 224 sites, with the screened hybrid HSE06, r²SCAN with 1/ε∞ of exact exchange (DD-r²SCAN), the middle-range hybrid HISS and plain r²SCAN. Each has its own band edges and its own curves, along the line between the two charges' minima. A small v is a vacancy. These missed their lab check: 20 in HSE06, mostly in GaN, were too large by 0.17 eV on average (53% of their mean), as an offset and not a factor, though changes within a host were good to 28%."], "members": [{"member": "H_i", "note": "0 is never the stable charge. r²SCAN's rests on an extended curve.", "HSE06": 0.12, "DD-r²SCAN": 0.11, "HISS": 0.22, "r²SCAN": 0.06}, {"member": "v_Ge–H_i", "note": "Its own record has further notes. HSE06's, DD-r²SCAN's and r²SCAN's rest on an extended curve.", "HSE06": 0.3, "HISS": 0.39}, {"member": "v_Si–H_i", "note": "Its own record has further notes.", "HSE06": 0.15, "DD-r²SCAN": 0.12, "HISS": 0.14, "r²SCAN": 0.08}, {"member": "C_Si–H_i", "note": "Its own record has further notes.", "HSE06": 0.19, "DD-r²SCAN": 0.18, "r²SCAN": 0.15}, {"member": "H_i–O_i", "note": "0 is never the stable charge. Its own record has further notes. DD-r²SCAN's and r²SCAN's rest on an extended curve.", "HSE06": 0.41, "DD-r²SCAN": 0.41, "HISS": 0.5, "r²SCAN": 0.34}, {"member": "Sn_Ge–H_i", "note": "0 is never the stable charge.", "HSE06": 0.11, "DD-r²SCAN": 0.1, "HISS": 0.14, "r²SCAN": 0.08}]}, {"quantity": "the classical barrier to capturing an electron, in eV, where the level is in the gap and the curves give one under 2.5", "methods_and_checks": ["DFT, in supercells of 120 to 224 sites, with the screened hybrid HSE06, r²SCAN with 1/ε∞ of exact exchange (DD-r²SCAN), the middle-range hybrid HISS and plain r²SCAN. Each has its own band edges and its own curves, along the line between the two charges' minima. A small v is a vacancy. These missed their lab check: half of 16 in HSE06 were 0.12 to 2.3 eV where the measured activation energy is under 0.09, so a high one doesn't show that the real capture is slow."], "members": [{"member": "H_i", "note": "0 is never the stable charge. HSE06's, DD-r²SCAN's, HISS's and r²SCAN's rest on an extended curve."}, {"member": "v_Ge–H_i", "note": "Its own record has further notes. HSE06's is not found, as the level stops moving. DD-r²SCAN's and r²SCAN's rest on an extended curve.", "DD-r²SCAN": 0.07, "r²SCAN": 0.03}, {"member": "v_Si–H_i", "note": "Its own record has further notes. DD-r²SCAN's and HISS's rest on an extended curve."}, {"member": "C_Si–H_i", "note": "Its own record has further notes.", "HSE06": 0.0, "DD-r²SCAN": 0.02, "HISS": 0.0, "r²SCAN": 0.0}, {"member": "H_i–O_i", "note": "0 is never the stable charge. Its own record has further notes. r²SCAN's rests on an extended curve.", "HSE06": 0.02, "DD-r²SCAN": 0.04, "HISS": 0.01, "r²SCAN": 0.01}, {"member": "Sn_Ge–H_i", "note": "0 is never the stable charge. HSE06's, DD-r²SCAN's and HISS's rest on an extended curve."}]}, {"quantity": "the classical barrier to capturing a hole, in eV, where the level is in the gap and the curves give one under 2.5", "methods_and_checks": ["DFT, in supercells of 120 to 224 sites, with the screened hybrid HSE06, r²SCAN with 1/ε∞ of exact exchange (DD-r²SCAN), the middle-range hybrid HISS and plain r²SCAN. Each has its own band edges and its own curves, along the line between the two charges' minima. A small v is a vacancy. These missed their lab check: half of 16 in HSE06 were 0.12 to 2.3 eV where the measured activation energy is under 0.09, so a high one doesn't show that the real capture is slow."], "members": [{"member": "H_i", "note": "0 is never the stable charge. HSE06's, DD-r²SCAN's and r²SCAN's rest on an extended curve.", "HSE06": 0.02, "DD-r²SCAN": 0.03, "r²SCAN": 0.0}, {"member": "v_Ge–H_i", "note": "Its own record has further notes. HSE06's is 0.0 to 0.2, by where the extension begins. r²SCAN's rests on an extended curve.", "r²SCAN": 0.0}, {"member": "v_Si–H_i", "note": "Its own record has further notes. HSE06's is 0.2 to 0.4, by where the extension begins. HISS's rests on an extended curve."}, {"member": "C_Si–H_i", "note": "Its own record has further notes. HSE06's, DD-r²SCAN's, HISS's and r²SCAN's rest on an extended curve."}, {"member": "H_i–O_i", "note": "0 is never the stable charge. Its own record has further notes. HSE06's, DD-r²SCAN's and r²SCAN's rest on an extended curve.", "HSE06": 0.01, "DD-r²SCAN": 0.01, "r²SCAN": 0.0}, {"member": "Sn_Ge–H_i", "note": "0 is never the stable charge. HSE06's and r²SCAN's rest on an extended curve.", "r²SCAN": 0.07}]}]}